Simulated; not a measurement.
{"formula": "Y2AuGa", "space_group": "Amm2", "property": "Bader charges", "method": {"name": "r²SCAN, with Bader's analysis of the density", "program": "our DFT code", "known_error": "In our tests on over 100 crystals, our DFT code's and VASP's mean charges of an element differed by 0.01 e in the median, and by about 0.3 e at most, in perchlorates, where our DFT code's match a calculation with all the electrons."}, "notes": ["Sites are numbered by element in the order of the structure's list, and are given only where an element's atoms differ by 0.05 e or more.", "A Bader charge is not an oxidation state: in a salt it's usually smaller, and in an alloy it also counts how the atoms share the space.", "Our own script averages the atoms' charges, and gives any maximum of the density on a bond between two like atoms of a non-metal or metalloid to those atoms.", "Electrons between the atoms, as in an electride, count as an atom's unless the density has a maximum there.", "The values leave out spin–orbit coupling."], "values": {"mean_charges_e": {"Y": 1.67, "Au": -1.94, "Ga": -1.41}, "charges_of_unlike_sites_e": {"Y1": 1.64, "Y2": 1.71}, "mean_basin_volumes_Å3": {"Y": 16.9, "Au": 32.9, "Ga": 28.7}}, "structure": {"cell": {"a": 4.461, "b": 3.853, "c": 11.091}, "sites": [["Y", "2a", 0, 0, 0], ["Y", "2b", 0.5, 0, 0.2826], ["Au", "2a", 0, 0, 0.7208], ["Ga", "2b", 0.5, 0, 0.5599]], "relaxed_in": "r²SCAN", "starting_structure": "a calculated one from the Open Quantum Materials Database"}, "ground_state": {"method": "r²SCAN", "program": "our DFT code", "energy_above_hull_meV_per_atom": 32, "magnetic_order": "none"}, "run_times": {"this_property": ["Our DFT code, r²SCAN single point with Bader charges (4 atoms, 2,160 k-points): 39 s on 4 vCPUs (AMD EPYC)."]}}